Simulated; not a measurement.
{"formula": "Tl5At3Br2", "space_group": "C2/m", "property": "electric field gradients and quadrupole couplings", "method": {"name": "r²SCAN+rVV10", "program": "dft", "known_error": "In our tests on 74 crystals, 83 quadrupole couplings of various elements lay typically 10% from the measured ones, and within 25% four times in five, though small ones can be far off."}, "notes": ["The gradients are for atoms at rest. Vzz is the tensor's principal value of largest size. A coupling is the size of eQVzz/h, for the isotope's tabulated quadrupole moment Q (Stone, IAEA, INDC(NDS)-0833, 2021). A site's number counts its element's sites in the structure's order.", "Spin–orbit coupling is left out, which can move the gradients at and beside Tl and At. In our tests it moved some heavy elements' by next to nothing, and Bi's in Bi₂Se₃ by over half.", "The remaining notes are on the crystal's structure and ground state.", "Nearly all the compounds of At from which the hull is built are copies of like elements' compounds, so a missing competing phase is likelier than usual.", "Spin–orbit coupling, left out unless a result names it, is strong in At. In our r²SCAN tests it raised four astatides' formation energies by 0.2 eV per At atom, lowered KAtF₄'s by as much, and narrowed the astatides' gaps by up to 0.9 eV.", "Without spin–orbit coupling, the gap in r²SCAN+rVV10 of a halide of Tl or Pb is typically about 10% too narrow.", "With spin–orbit coupling a gap in r²SCAN+rVV10 is usually too narrow, so it needn't be nearer the real one than the gap without."], "values": {"sites": {"Tl1": {"Vzz_1e21_V_per_m2": -5.79, "asymmetry": 0.8}, "Tl2": {"Vzz_1e21_V_per_m2": 1.61, "asymmetry": 0.47}, "Tl3": {"Vzz_1e21_V_per_m2": 1.88, "asymmetry": 0.5}, "At1": {"Vzz_1e21_V_per_m2": 10.5, "asymmetry": 0.57}, "At2": {"Vzz_1e21_V_per_m2": 3.76, "asymmetry": 0.17}, "Br": {"Vzz_1e21_V_per_m2": -2.71, "asymmetry": 0.06, "Vzz_axis": "at 59° to its shortest bond (to Tl)", "isotope": "79Br", "quadrupole_coupling_size_MHz": 20.2, "highest_NQR_line_MHz": 10.1}}}, "structure": {"cell": {"a": 16.176, "b": 4.91, "c": 11.566, "beta": 118.69}, "sites": [["Tl", "2a", 0, 0, 0], ["Tl", "4i", 0.193, 0, 0.8248], ["Tl", "4i", 0.4052, 0, 0.6198], ["At", "2c", 0, 0, 0.5], ["At", "4i", 0.2146, 0, 0.2981], ["Br", "4i", 0.4055, 0, 0.09]], "relaxed_in": "r²SCAN+rVV10", "starting_structure": "a guess, made by putting other elements into another crystal's structure, with its cell estimated from like compounds, by learned potentials and a fit to DFT's volumes"}, "ground_state": {"method": "r²SCAN+rVV10", "program": "dft", "energy_above_hull_meV_per_atom": 28, "magnetic_order": "none"}, "notes_on_the_results": {"notes": ["By Löwdin's projections, Br's p orbital along the axis of Vzz holds 1.81 electrons, and the two across it 1.77 each on average. These counts move charge from anions to cations, so they compare only between sites with like neighbours, and to about 0.03 electron. In our tests an imbalance of under 0.2 electron followed the gradient poorly.", "We haven't compared a gradient at Tl1, Tl2, Tl3, At1 and At2 with measurement, so the known error doesn't cover it."]}, "run_times": {"this_property": ["r²SCAN+rVV10 single point with electric field gradients (10 atoms, 108 k-points): 17 s on 16 vCPUs (Intel Xeon).", "r²SCAN+rVV10 single point (10 atoms, 108 k-points): 22 s on 16 vCPUs (Intel Xeon).", "Together these used 10 vCPU-minutes."]}}